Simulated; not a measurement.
{"formula": "La3Mg2", "space_group": "I4/mmm", "property": "magnetic ground state among collinear orders", "method": {"name": "r²SCAN", "program": "dft", "known_error": "On metals with no moment on V to Ni or in an f shell in our tests, it told rightly whether a magnet has a net moment or is an antiferromagnet in 4 of 7, gave moments to 7 of 18 that have no magnetic order, and made weak magnets' moments several times too large. Its competing phases and elements may have used one too. Put on one zero, their energies agreed within 0.13 meV per atom in nine of ten, but about one magnetic run in fifty ended in another state."}, "notes": ["The moments are spins alone, and a site's is that within a sphere whose radius is about 0.4 of its atom's shortest bond.", "A label such as La2 counts that element's sites, in the structure's order."], "caution": "Some of these results are doubtful; see the notes after them.", "structure": {"cell": {"a": 4.004, "c": 20.6}, "sites": [["La", "2a", 0, 0, 0], ["La", "4e", 0, 0, 0.1889], ["Mg", "4e", 0, 0, 0.4048]], "relaxed_in": "r²SCAN", "starting_structure": "a calculated one from the Alexandria database"}, "values": {"magnetic_order": "antiferromagnetic", "kind_of_order_is_decided_in_this_method": false, "net_moment_μB_per_formula_unit": 0.0, "site_moments_μB": {"La2": [0.2, -0.2], "Mg": [0.04, -0.04]}}, "ground_state": {"method": "r²SCAN", "program": "dft", "energy_above_hull_meV_per_atom": 11}, "notes_on_the_results": {"notes": ["By their coarse meshes of k-points, the list's energies can be several meV off.", "The magnetic order is undecided, since the lowest states are too close to rank with confidence. One of them has a net moment of 0.9 μB per formula unit, and the values are for another. Spins are parallel out to 6.81 Å, and opposed in all of the La2–La2 pairs at 7.78 Å and in none at 8.01 Å. The spins form (001) layers 2.5 to 7.8 Å apart, two up and two down. DFT often gives a metal weak moments that the real one lacks, so this one's may not be real.", "This is the lowest state found from ten collinear starts. The list's distances and energies, per magnetic atom, are from rougher runs with fewer k-points, on the structure relaxed from parallel spins. With the two compared states relaxed and with the full k-points, this state lies 1.2 meV per magnetic atom below parallel spins. The atoms that count as magnetic here are 2/3 of the La."]}}